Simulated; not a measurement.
{"material": "amorphous Hf₆₉La₁₇Al₁₄ oxynitride with 27% N", "family": "amorphous high-κ oxides", "design": {"base": "Hf", "second": "La", "second_percent": 17, "third": "Al", "third_percent": 14, "fourth": null, "fourth_percent": 0, "nitrogen": 27}, "nominal_atomic_percent": {"Al": 5.33, "Hf": 26.28, "La": 6.47, "N": 16.72, "O": 45.2}, "method": "One cell of this glass, which learned potentials quenched from the melt and DFT then relaxed. One cell's values scatter about the glass's. Springs kept the hot anions from pairing. So fast a quench leaves more disorder than a real glass has, and the composition may really crystallise or unmix. VASP then calculated the cells in r²SCAN+rVV10 at one k-point, without spin. A cell counts as relaxed if no force is over 0.15 eV/Å. A learned potential proposes how the ions follow a strain or a field, and directions in which it slides are pinned. That can leave one cell's modulus a fifth too high. The moduli are Voigt's averages, an upper bound. Neighbours are counted within 1.32 times the cation's usual distance to its three nearest anions, and their means are over the cations. The mean bond length averages each kind of bond's median. The formation energy is from the elements' crystals and molecules, whose runs had their own cutoff and k-meshes, with no correction. The electrons' responses are plain r²SCAN's. The spectrum is of independent electrons on a finer mesh, with the empty bands raised by HSE06's shift. Tauc's line is fitted where α is 30,000 to 200,000 per cm, and no gap is given where it ends well below the cells' lowest transitions. The index is at 633 nm, from ε∞ in a finite field, with that spectrum's dispersion.", "check_against_measurements": {"summary": "Against measurements on dense films and bulk glasses of oxides and oxynitrides, this method's mean error, and its root-mean-square error in a change, were: density 1% low and 5% (45 cases); Young's modulus 18% low and 21% (29 cases); index 1% high and 3% (34 cases); dielectric constant κ 3% low and 37% (76 cases); Tauc gap 13% low and 23% (31 cases, and 1 with no value). Over amorphous materials of all sorts, they were 1% high and 2% for 50 bond lengths, and 1% high and 13% for 53 coordination numbers. No formation energy or thermal conductivity was compared.", "properties": {"density": {"bar": "met", "least_change_taken_as_resolved": "12%"}, "Young's modulus": {"bar": "missed, with an error in a change of 21% (23% among films), against a bar of 11% and 64% for predicting no change", "least_change_taken_as_resolved": "26%"}, "refractive index": {"bar": "missed, with an error in a change of 4.1% among films, against a bar of 3.5% and 19% for predicting no change", "least_change_taken_as_resolved": "7%"}, "dielectric constant κ": {"bar": "missed, with an error in a change of 37% (45% among films), against a bar of 15% and 90% for predicting no change", "least_change_taken_as_resolved": "57%"}, "Tauc gap": {"bar": "missed, with an error in a change of 23%, against a bar of 9% and 39% for predicting no change", "least_change_taken_as_resolved": "26%"}, "mean bond length": {"bar": "missed, with an error in a change of 2.7% among films, against a bar of 2% and 22% for predicting no change", "least_change_taken_as_resolved": "4%"}, "mean coordination number": {"bar": "missed, with an error in a change of 13% (15% among films), against a bar of 10% and 69% for predicting no change", "least_change_taken_as_resolved": "17%"}}}, "atoms_in_the_cell": {"Al": 5, "Hf": 27, "La": 6, "N": 17, "O": 45}, "density_g_per_cm3": 8.336, "youngs_modulus_gpa": 145.994, "mean_coordination": 5.842, "mean_bond_length_angstrom": 2.174, "formation_energy_ev_per_atom": -3.091, "static_dielectric_constant": 21.512, "refractive_index": 2.214, "tauc_gap_ev": 3.926, "bulk_modulus_gpa": 122.267, "shear_modulus_gpa": 56.109, "electronic_dielectric_constant": 4.687, "hse06_gap_between_levels_at_gamma_ev": 3.772, "failures": [], "structure_from_the_learned_potential": {"cubic_cell_side_angstrom": 11.05, "positions_angstrom": {"Al": [[9.101, 1.499, 4.4], [8.271, 4.698, 3.918], [2.609, 6.494, 10.847], [8.548, 10.402, 2.268], [3.664, 2.524, 5.835]], "Hf": [[2.62, 5.867, 6.09], [2.513, 6.326, 3.232], [7.187, 7.474, 3.281], [7.4, 4.366, 8.749], [10.524, 5.48, 9.55], [4.652, 6.799, 8.548], [6.216, 1.879, 3.384], [2.454, 0.652, 3.608], [10.467, 6.154, 1.723], [2.491, 4.314, 8.863], [8.149, 6.731, 6.844], [10.136, 8.612, 10.552], [5.357, 10.053, 2.356], [1.309, 0.849, 9.552], [7.701, 9.799, 5.222], [0.844, 3.542, 3.787], [1.157, 3.455, 0.763], [7.361, 7.059, 10.597], [9.375, 1.857, 9.304], [5.619, 5.05, 5.308], [4.049, 9.704, 9.649], [7.178, 9.535, 8.557], [2.211, 8.966, 1.056], [1.559, 8.213, 8.296], [10.112, 10.341, 7.368], [0.044, 0.468, 1.381], [10.248, 3.959, 6.587]], "La": [[4.113, 9.615, 5.712], [0.421, 8.847, 4.458], [8.509, 3.329, 1.151], [6.368, 1.539, 7.041], [5.139, 5.157, 1.302], [5.762, 1.476, 10.854]], "N": [[9.359, 6.498, 11.005], [5.902, 8.962, 3.98], [10.874, 1.887, 10.926], [8.202, 8.84, 10.118], [6.878, 6.455, 8.501], [1.177, 5.246, 10.776], [2.455, 7.537, 4.946], [6.903, 0.202, 2.019], [3.189, 7.129, 1.527], [2.494, 8.263, 10.183], [3.948, 5.467, 10.011], [4.415, 0.474, 3.333], [10.683, 4.102, 2.044], [8.066, 2.928, 3.569], [2.223, 6.291, 8.042], [8.63, 8.957, 3.475], [8.594, 8.757, 6.947]], "O": [[1.531, 10.797, 0.178], [7.374, 0.771, 4.849], [3.758, 5.163, 4.407], [5.85, 2.936, 1.677], [3.269, 3.78, 7.056], [8.788, 2.835, 7.562], [9.1, 5.178, 5.408], [4.246, 1.017, 6.455], [6.955, 6.82, 5.288], [2.847, 10.998, 8.768], [6.903, 4.941, 10.842], [9.592, 10.995, 5.522], [6.143, 2.844, 9.01], [8.416, 0.165, 8.355], [10.898, 7.376, 9.01], [4.122, 10.0, 0.66], [6.254, 10.062, 6.684], [3.703, 8.602, 7.854], [10.956, 1.128, 8.088], [2.346, 2.402, 4.67], [5.582, 8.29, 9.646], [0.554, 6.663, 3.278], [0.053, 9.909, 9.246], [5.235, 2.966, 4.969], [9.159, 3.87, 9.879], [1.242, 1.885, 2.376], [10.447, 2.616, 4.982], [2.352, 2.624, 10.107], [8.78, 5.996, 2.782], [0.479, 4.051, 8.234], [8.001, 1.613, 10.743], [4.622, 6.247, 6.621], [9.653, 0.7, 2.873], [0.375, 8.007, 1.027], [9.337, 5.429, 7.844], [6.442, 7.327, 1.379], [2.057, 10.529, 5.067], [1.352, 10.2, 2.584], [5.727, 10.886, 9.219], [2.266, 4.355, 2.362], [0.535, 9.094, 6.77], [6.51, 5.245, 3.47], [9.703, 10.132, 0.923], [0.945, 4.745, 5.423], [6.754, 4.35, 6.781]]}}, "structure_relaxed_by_dft": {"cubic_cell_side_angstrom": 11.035, "positions_angstrom": {"Al": [[9.096, 1.492, 4.397], [8.263, 4.697, 3.911], [2.615, 6.487, 10.857], [8.547, 10.377, 2.255], [3.638, 2.537, 5.836]], "Hf": [[2.629, 5.87, 6.095], [2.502, 6.313, 3.241], [7.179, 7.448, 3.285], [7.397, 4.369, 8.761], [10.518, 5.485, 9.53], [4.633, 6.778, 8.538], [6.196, 1.86, 3.409], [2.446, 0.663, 3.602], [10.457, 6.162, 1.699], [2.49, 4.325, 8.872], [8.141, 6.728, 6.843], [10.125, 8.596, 10.517], [5.343, 10.002, 2.356], [1.3, 0.834, 9.509], [7.684, 9.789, 5.202], [0.827, 3.532, 3.779], [1.181, 3.434, 0.759], [7.321, 7.083, 10.587], [9.356, 1.856, 9.296], [5.621, 5.036, 5.307], [4.05, 9.681, 9.621], [7.16, 9.54, 8.523], [2.22, 8.96, 1.054], [1.582, 8.275, 8.277], [10.092, 10.344, 7.349], [0.048, 0.456, 1.365], [10.236, 3.96, 6.584]], "La": [[4.097, 9.618, 5.714], [0.39, 8.856, 4.436], [8.5, 3.327, 1.162], [6.343, 1.564, 7.051], [5.124, 5.139, 1.317], [5.784, 1.419, 10.881]], "N": [[9.345, 6.521, 10.963], [5.915, 8.945, 3.997], [10.874, 1.875, 10.892], [8.18, 8.851, 10.091], [6.872, 6.454, 8.489], [1.193, 5.229, 10.751], [2.451, 7.55, 4.943], [6.879, 0.176, 2.033], [3.198, 7.132, 1.551], [2.51, 8.243, 10.174], [3.966, 5.448, 10.041], [4.414, 0.429, 3.369], [10.681, 4.102, 2.013], [8.05, 2.917, 3.579], [2.277, 6.31, 8.041], [8.642, 8.931, 3.471], [8.562, 8.764, 6.934]], "O": [[1.535, 10.771, 0.152], [7.381, 0.782, 4.857], [3.778, 5.172, 4.392], [5.805, 2.91, 1.707], [3.253, 3.8, 7.042], [8.776, 2.85, 7.557], [9.085, 5.187, 5.4], [4.206, 1.045, 6.498], [6.937, 6.809, 5.293], [2.676, 10.756, 8.652], [6.909, 4.965, 10.847], [9.602, 10.973, 5.49], [6.179, 2.822, 9.054], [8.382, 0.18, 8.334], [10.941, 7.367, 8.989], [4.124, 10.017, 0.639], [6.243, 10.077, 6.657], [3.749, 8.562, 7.837], [10.922, 1.142, 8.069], [2.344, 2.412, 4.655], [5.574, 8.275, 9.647], [0.54, 6.655, 3.27], [0.035, 9.907, 9.211], [5.211, 2.947, 4.963], [9.154, 3.861, 9.877], [1.236, 1.883, 2.358], [10.427, 2.611, 4.978], [2.379, 2.584, 10.063], [8.772, 5.975, 2.757], [0.49, 4.069, 8.212], [8.018, 1.574, 10.765], [4.637, 6.227, 6.612], [9.637, 0.696, 2.861], [0.383, 8.013, 1.018], [9.326, 5.423, 7.838], [6.412, 7.355, 1.397], [2.037, 10.537, 5.067], [1.361, 10.196, 2.574], [5.672, 10.888, 9.162], [2.28, 4.343, 2.351], [0.477, 9.054, 6.741], [6.512, 5.247, 3.458], [9.692, 10.104, 0.91], [0.947, 4.753, 5.399], [6.716, 4.305, 6.799]]}}, "run_times": ["melt and quench on the learned potential PET-MAD-S 1.6 (with VASP's single points, to correct its pressure), 6 runs (97 to 102 atoms): 6,391 to 7,101 s each on 4 vCPUs (AMD EPYC).", "r²SCAN+rVV10 relaxation in VASP, 6 runs (97 to 102 atoms): 610 to 4,724 s each on 16 vCPUs (AMD EPYC, Intel Xeon).", "r²SCAN response to a field in VASP, 4 runs (97 to 102 atoms): 1,255 to 3,319 s each on 16 vCPUs (AMD EPYC, Intel Xeon).", "r²SCAN+rVV10 force constants in VASP, 4 runs (97 to 102 atoms): 788 to 1,340 s each on 16 vCPUs (AMD EPYC, Intel Xeon).", "r²SCAN+rVV10 elastic constants in VASP, 6 runs (97 to 102 atoms): 1,219 to 5,715 s each on 16 vCPUs (AMD EPYC, Intel Xeon).", "HSE06 levels in VASP, 4 runs (97 to 102 atoms): 257 to 1,133 s each on 16 vCPUs (AMD EPYC).", "r²SCAN optical spectrum in VASP, 4 runs (97 to 102 atoms): 1,088 to 1,306 s each on 16 vCPUs (AMD EPYC)."]}